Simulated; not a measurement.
{"material": "BiTeBr on Sb₂Te₃", "family": "stacked monolayers of unlike semiconductors", "design": {"first": "Sb2Te3", "second": "BiTeBr"}, "what": "The band offsets of one monolayer on another. The barrier for an electron is the second sheet's conduction edge less the first's, and for a hole the first's valence edge less the second's. Where a sheet's two faces are of different elements, the one named last faces the other sheet. A polar sheet's free structure may be given either way up. No sheet's stability was tested. Structures are Cartesian, in Å.", "method": "The programs are VASP 6.6.1 (our patched build r9) and our DFT code, both without spin polarisation. Each free sheet is relaxed in r²SCAN+rVV10 in VASP, within its structure type, after a rough relaxation in PBEsol. Its band edges against the vacuum are from HSE06 in VASP, plus a shift by spin–orbit coupling. Its r²SCAN edges, which are given for comparison, are also VASP's, without the coupling. For Sb₂Te₃, the spin–orbit shift is from r²SCAN in VASP. For BiTeBr, the spin–orbit shift is the difference between HSE06's bands with and without the coupling, in our DFT code. That sheet's bands are then interpolated onto a finer k-mesh, with the help of r²SCAN's bands with the coupling, also from our DFT code. The rise in the vacuum level across BiTeBr is from HSE06 in VASP, plus what the coupling adds to it in our DFT code's HSE06. A slightly strained common cell gives the spacing, the binding and the dipole that joining makes, which is added to the offsets. The stack is relaxed in r²SCAN+rVV10 in VASP, with no dipole correction. Its binding and dipole are from single points in r²SCAN+rVV10 in our DFT code, with a dipole correction and without spin–orbit coupling. The common cell stands for a twisted or incommensurate stack, on which the spacing and binding depend. The sheets' mixing of states and screening of each other are left out, as are excitons, and an alloy is one ordered cell. The check against measurements used only VASP, with spin–orbit shifts from r²SCAN, so the steps in our DFT code are untested against measurement.", "check_against_measurements": {"summary": "No barrier for electrons was scored against a measurement in this family. Five between dichalcogenides of Mo, W or Pt were missed by 0.07 eV on average (Baranowski 2017, Li 2021, Catanzaro 2023, Zhao 2024, Zhang 2025). The one that was found for another sheet, from MoS₂ into BN, is converted from two measurements for holes that disagree (Xing 2020, Huberich 2026), and the calculation is 1.3 eV under their mean. The barrier for holes failed its check, mostly through doubtful measurements that it missed by up to 2.8 eV, as from WSe₂ into SnS₂ (Zribi 2019). It was 0.4 to 0.5 eV too small into BN from three dichalcogenides (Ulstrup 2019, Sushko 2020, Magorrian 2022), and 0.4 too large from MoSe₂ into PbI₂ (Xiao 2020). From WS₂ into GaS it is 0.97 eV, against 0.58 for stoichiometric GaS and 0.92 for a sulphur-poor film (Lu 2021). The least change below is a guess from those misses. No binding energy was checked.", "properties": {"barrier for electrons": {"bar": "unchecked", "least_change_taken_as_resolved": "0.6 eV"}}, "failed": {"barrier for holes": "an error in a change of 1.12 eV, against a bar of 0.35 and 1.07 for predicting no change, mostly through three doubtful measurements among nine"}}, "caution": "Some of these results are doubtful; see the notes after them.", "first": {"name": "Sb2Te3", "formula": "Sb2Te3", "structure_type": "five planes, like Bi₂Te₃", "edges_against_the_facing_vacuum_eV": {"r2SCAN": {"valence": -5.108, "conduction": -4.169}, "HSE06": {"valence": -5.252, "conduction": -4.156}, "HSE06_with_spin_orbit_shift": {"valence": -5.186, "conduction": -4.468}}, "edges_in_this_cell's_zone": ["0.35 Å⁻¹ from Γ", "Γ"], "gap_eV": 0.718, "least_direct_gap_eV": 0.953, "vacuum_rise_from_far_to_facing_side_eV": 0.0, "before_relaxing": {"symbols": ["Te", "Sb", "Te", "Sb", "Te"], "cell": [[4.245, 0.0, 0.0], [-2.1225, 3.676278, 0.0], [0.0, 0.0, 19.66]], "positions": [[0.0, 0.0, 7.0], [0.0, 2.450852, 8.415], [2.1225, 1.225426, 9.83], [0.0, 0.0, 11.245], [0.0, 2.450852, 12.66]]}, "relaxed": {"symbols": ["Te", "Sb", "Te", "Sb", "Te"], "cell": [[4.262789, 0.0, 0.0], [-2.131394, 3.691684, 0.0], [0.0, 0.0, 21.381159]], "positions": [[0.0, 0.0, 7.0], [0.0, 2.461122, 8.701821], [2.131394, 1.230561, 10.690579], [-0.0, 0.0, 12.679337], [0.0, 2.461122, 14.381159]]}}, "second": {"name": "BiTeBr", "formula": "BiTeBr", "structure_type": "octahedra, like CdI₂", "edges_against_the_facing_vacuum_eV": {"r2SCAN": {"valence": -6.791, "conduction": -4.794}, "HSE06": {"valence": -7.059, "conduction": -4.787}, "HSE06_with_spin_orbit_shift": {"valence": -6.918, "conduction": -5.692}}, "edges_in_this_cell's_zone": ["0.24 Å⁻¹ from Γ", "Γ"], "gap_eV": 1.226, "least_direct_gap_eV": 1.325, "vacuum_rise_from_far_to_facing_side_eV": 1.069, "before_relaxing": {"symbols": ["Br", "Bi", "Te"], "cell": [[4.0326, 0.0, 0.0], [-2.0163, 3.492334, 0.0], [0.0, 0.0, 17.483081]], "positions": [[0.0, 2.328223, 7.0], [0.0, 0.0, 8.591157], [2.0163, 1.164111, 10.483081]]}, "relaxed": {"symbols": ["Br", "Bi", "Te"], "cell": [[4.280194, 0.0, 0.0], [-2.140097, 3.706757, 0.0], [0.0, 0.0, 17.579722]], "positions": [[-0.0, 2.471171, 7.0], [-0.0, 0.0, 8.828595], [2.140097, 1.235586, 10.579722]]}}, "alignment": "type III, with the conduction edge of BiTeBr 0.41 eV below the valence edge of Sb₂Te₃", "barriers_from_first_into_second_eV": {"electron": -1.129, "hole": 1.637}, "stack": {"principal_strains": [[0.002, 0.002], [-0.002, -0.002]], "spacing_A": 3.532, "rigid_binding_meV_per_A2": 11.15, "rise_of_second_sheet_by_the_dipole_eV": 0.096, "before_relaxing": {"symbols": ["Te", "Sb", "Te", "Sb", "Te", "Te", "Sb", "Te", "Sb", "Te", "Te", "Sb", "Te", "Sb", "Te", "Te", "Sb", "Te", "Sb", "Te", "Te", "Sb", "Te", "Sb", "Te", "Te", "Sb", "Te", "Sb", "Te", "Te", "Sb", "Te", "Sb", "Te", "Br", "Bi", "Te", "Br", "Bi", "Te", "Br", "Bi", "Te", "Br", "Bi", "Te", "Br", "Bi", "Te", "Br", "Bi", "Te", "Br", "Bi", "Te"], "cell": [[11.301329, 0.0, 0.0], [-5.650665, 9.787237, 0.0], [0.0, 0.0, 28.425881]], "positions": [[7.26514, 1.398177, 7.0], [4.843427, 0.932118, 8.701821], [5.650665, 3.262412, 10.690579], [7.26514, 1.398177, 12.679337], [4.843427, 0.932118, 14.381159], [6.457902, 5.592707, 7.0], [4.036189, 5.126648, 8.701821], [4.843426, 7.456942, 10.690579], [6.457902, 5.592707, 12.679337], [4.036189, 5.126648, 14.381159], [3.228951, 2.796353, 7.0], [0.807238, 2.330294, 8.701821], [1.614476, 4.660588, 10.690579], [3.228951, 2.796353, 12.679337], [0.807238, 2.330294, 14.381159], [0.0, 0.0, 7.0], [3.228951, 9.321178, 8.701821], [9.686853, 1.864235, 10.690579], [0.0, 0.0, 12.679337], [3.228951, 9.321178, 14.381159], [2.421713, 6.990884, 7.0], [0.0, 6.524825, 8.701821], [0.807238, 8.855119, 10.690579], [2.421713, 6.990884, 12.679337], [0.0, 6.524825, 14.381159], [-0.807238, 4.19453, 7.0], [8.072378, 3.728471, 8.701821], [-2.421713, 6.058765, 10.690579], [-0.807238, 4.19453, 12.679337], [8.072378, 3.728471, 14.381159], [-1.614476, 8.38906, 7.0], [-4.036189, 7.923001, 8.701821], [2.421714, 0.466058, 10.690579], [-1.614476, 8.38906, 12.679337], [-4.036189, 7.923001, 14.381159], [2.731713, 6.228766, 17.846159], [1.924475, 8.55906, 19.674754], [0.31, 6.694824, 21.425881], [5.960664, 3.432413, 17.846159], [5.153426, 5.762707, 19.674754], [3.538951, 3.898471, 21.425881], [9.189615, 0.636059, 17.846159], [8.382377, 2.966353, 19.674754], [6.767902, 1.102118, 21.425881], [-1.304476, 4.830589, 17.846159], [-2.111714, 7.160884, 19.674754], [7.57514, 5.296648, 21.425881], [1.924475, 2.034236, 17.846159], [1.117237, 4.36453, 19.674754], [-0.497238, 2.500294, 21.425881], [-0.497238, 9.02512, 17.846159], [4.346189, 1.568177, 19.674754], [-2.918951, 9.491178, 21.425881], [6.767901, 7.626943, 17.846159], [0.31, 0.17, 19.674754], [4.346188, 8.093001, 21.425881]]}, "relaxed": {"symbols": ["Te", "Sb", "Te", "Sb", "Te", "Te", "Sb", "Te", "Sb", "Te", "Te", "Sb", "Te", "Sb", "Te", "Te", "Sb", "Te", "Sb", "Te", "Te", "Sb", "Te", "Sb", "Te", "Te", "Sb", "Te", "Sb", "Te", "Te", "Sb", "Te", "Sb", "Te", "Br", "Bi", "Te", "Br", "Bi", "Te", "Br", "Bi", "Te", "Br", "Bi", "Te", "Br", "Bi", "Te", "Br", "Bi", "Te", "Br", "Bi", "Te"], "cell": [[11.301329, 0.0, 0.0], [-5.650665, 9.787237, 0.0], [0.0, 0.0, 28.501562]], "positions": [[7.264855, 1.398435, 7.000378], [4.84351, 0.93097, 8.695551], [5.650476, 3.262053, 10.689952], [7.263807, 1.399965, 12.681988], [4.84048, 0.939064, 14.383244], [6.458215, 5.592247, 7.000282], [4.034495, 5.127277, 8.696824], [4.844288, 7.456003, 10.686681], [6.456536, 5.589258, 12.67952], [4.040852, 5.123795, 14.382666], [3.229197, 2.796076, 7.000292], [0.807712, 2.33157, 8.697705], [1.613716, 4.659414, 10.682858], [3.232518, 2.796308, 12.682193], [0.795035, 2.334299, 14.371619], [-0.000268, -0.000312, 7.000522], [3.228407, 9.320763, 8.697152], [9.685848, 1.864303, 10.687145], [-0.000185, 0.001374, 12.673849], [3.225339, 9.307562, 14.371424], [2.422136, 6.990499, 7.0], [0.000322, 6.524018, 8.698782], [0.809135, 8.855333, 10.685327], [2.420669, 6.992148, 12.68423], [0.002085, 6.52603, 14.387419], [-0.807779, 4.194573, 7.00003], [8.073431, 3.729089, 8.695723], [-2.421971, 6.060443, 10.684925], [-0.807788, 4.193844, 12.684982], [8.075121, 3.727006, 14.386225], [-1.614235, 8.389814, 7.000063], [-4.035839, 7.92241, 8.697505], [2.421315, 0.466288, 10.687327], [-1.613519, 8.388483, 12.680729], [-4.026894, 7.928524, 14.357624], [2.726169, 6.235047, 17.903566], [1.922294, 8.557371, 19.746722], [0.310763, 6.694755, 21.500115], [5.956951, 3.43121, 17.898975], [5.1555, 5.763501, 19.747447], [3.537287, 3.896749, 21.500801], [9.193656, 0.649321, 17.916033], [8.383263, 2.96362, 19.743863], [6.769203, 1.102329, 21.501562], [-1.303726, 4.828594, 17.899167], [-2.109555, 7.160244, 19.748861], [7.574088, 5.297526, 21.501039], [1.937441, 2.030898, 17.915971], [1.117281, 4.366658, 19.746577], [-0.497354, 2.501854, 21.500496], [-0.496792, 9.018826, 17.90312], [4.344777, 1.570348, 19.744339], [-2.918124, 9.490333, 21.50071], [6.758459, 7.621496, 17.930372], [0.308901, 0.170243, 19.753582], [4.345763, 8.093135, 21.500592]]}}, "notes_on_the_results": {"warnings": ["Whatever its alignment is said to be, the junction has next to no gap, by HSE06's or r²SCAN's edges or at the k-points of the strained stack. Electrons can then cross between the sheets, which the stack's coarse k-mesh counts badly, so the dipole, the barriers and the type of alignment are unreliable."]}, "run_times": ["HSE06 bands of a free sheet in our DFT code, on 12×12 k-points (3 atoms): 24 s on 16 vCPUs (Intel Xeon).", "HSE06 bands of a free sheet with spin–orbit coupling in our DFT code, on 12×12 k-points (3 atoms): 322 s on 16 vCPUs (AMD EPYC).", "r²SCAN bands of a free sheet with spin–orbit coupling in our DFT code, on 24×24 k-points (3 atoms): 55 s on 16 vCPUs (Intel Xeon).", "single point in r²SCAN+rVV10, in our DFT code, 3 runs (21 to 56 atoms): 22 to 51 s each on 8 vCPUs (AMD EPYC, Intel Xeon)."]}